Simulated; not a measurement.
{"formula": "MnNiGe", "space_group": "P6_3/mmc", "property": "magnetocrystalline anisotropy and orbital moments", "method": {"name": "r²SCAN with spin–orbit coupling, in the projected form, by second variation, summed by tetrahedra, without the spins' canting", "program": "dft", "known_error": "On 20 ferromagnetic metals in our tests, given their measured structures and orders, it had the measured easy direction for 16 and the anisotropy constant within a factor of two for 10, but another order can reverse its sign. r²SCAN has no unique form for spins that can tilt. On 60 random magnets with small cells, in the DFT code but with smearing, older PAW data and coarser k-meshes, the spin–orbit part in its multicollinear form, which we trust less, differed from the projected form's by a median of 21%, and had the other sign for 6."}, "notes": ["The anisotropy is for 0 K, and includes the dipolar energy. We haven't tested the orbital moments against measurements.", "The remaining notes are on the crystal's structure and ground state.", "A non-collinear magnetic order, of which none was calculated, may be lower.", "r²SCAN can give a metal moments that are too large, or that the real one lacks, and can choose the wrong order.", "r²SCAN's large moments on Mn made several metals' volumes over 5% too large in our tests."], "caution": "The crystal's structure or ground state is in some doubt; see the notes after the results.", "structure": {"cell": {"a": 4.066, "c": 5.476}, "sites": [["Mn", "2a", 0, 0, 0], ["Ni", "2c", "1/3", "2/3", 0.25], ["Ge", "2d", "1/3", "2/3", 0.75]], "relaxed_in": "r²SCAN", "starting_structure": "a calculated one from the Materials Project"}, "values": {"anisotropy_constant_MJ_per_m3": 0.71, "anisotropy_energy_meV_per_magnetic_atom": 0.17, "easy_axis": "c", "hard_axis": "[120]", "direction_is_clear_of_the_k_point_error": true, "orbital_moments_μB": {"spins along c": {"Mn": 0.013, "Ni": 0.006, "Ge": 0.0}, "spins along a": {"Mn": 0.01, "Ni": 0.008, "Ge": 0.002}}}, "ground_state": {"method": "r²SCAN", "program": "dft", "energy_above_hull_meV_per_atom": 39, "magnetic_order": "antiferromagnetic"}, "notes_on_the_results": {"notes": ["In the calculated order, spins are parallel out to 2.74 Å, and opposed in 2/3 of the Mn–Mn pairs at 4.07 Å and in 2/3 at 4.90 Å. The real crystal's pattern can be another.", "Spin–orbit coupling is added to the collinear state by second variation. In r²SCAN the spin moments within atomic spheres are Mn ±3.76, Ni ±0.15 μB.", "The easiest direction is c. Spins along a cost 0.174 meV per magnetic atom more, and along [120], the hardest, 0.301. The barrier between the first two is K = 0.71 MJ/m³, to within about 0.01 from the k-points and how they are summed. The order has less symmetry than the crystal, and this is for the domain whose spins are reversed by the shortest step along [110] and kept by that along a.", "In meV per magnetic atom, the energy along a less that along c is made of +0.094 from spin–orbit coupling in second variation with smearing, +0.000 from removing the smearing and +0.081 from the dipolar fields between the atoms (without a sample's shape). Half the change in each element's spin–orbit energy is Mn +0.078, Ni +0.017, Ge −0.002. That splits what two elements cause together equally between them, and would add up to the first part if second order were exact.", "Orbital moments are means over a site's atoms, projected on orthogonalised (Löwdin) atomic orbitals, in second variation, and positive where parallel to the atom's spin.", "The dipolar part is summed over the spin density of the run without spin–orbit coupling. It leaves out each atom's field on itself, taking an atom to be all the points that lie nearest to it.", "In its projected form, r²SCAN sees the spin density only along the direction that is being tested, so a tilt of the spins away from that direction has no exchange field. Symmetry lets the spins cant when they lie along some of these directions. The projected form leaves out the energy of that canting, which can exceed the whole anisotropy, and reverse its sign.", "The finest k-mesh has 2,592 points. The directions' energies are summed on it by tetrahedra, which have no smearing but converge more slowly with the k-mesh. The density, the spin and orbital moments and the elements' shares have a Gaussian smearing of 0.1 eV. The PAW data and the cutoff, of 528 eV, are the defaults of the DFT code.", "The remaining notes are on the crystal's structure and ground state.", "The crystal lies 39 meV per atom above another structure of this formula, one from our own calculations in space group P-62m.", "In its magnetic order, a distortion strains the crystal by up to 0.6% and shifts atoms by up to 0.02 Å, which is averaged out in the structure that is given."]}, "run_times": {"this_property": ["r²SCAN single point (12 atoms, 324 k-points, spin-polarised): 14 s on 8 vCPUs (Intel Xeon).", "NumPy and SciPy, dipolar sum over the spin density: 3 s on 8 vCPUs (Intel Xeon).", "r²SCAN single point with force-theorem magnetic anisotropy, continued from the converged state (12 atoms, 324 k-points, 2,592-point k-mesh for the non-self-consistent bands, spin-polarised): 3.7 min on 8 vCPUs (Intel Xeon).", "Together these used 32 vCPU-minutes."]}}